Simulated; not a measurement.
{"formula": "SnS2", "space_group": "P-3m1", "property": "the gap in a hybrid whose exact exchange follows the crystal's screening at every distance", "method": {"name": "a range-separated dielectric-dependent hybrid, starting from the crystal as relaxed in r²SCAN+rVV10", "program": "dft", "run_in": "DD-RSH-CAM with spin–orbit coupling", "in_general": "DD-RSH-CAM (Chen et al., 2018, Phys. Rev. Materials 2, 073803) has full exact exchange at short range, and at long range a share 1/ε∞, by r²SCAN. Elements beyond Ni bring spin–orbit coupling, except beside some lanthanides. Zero-point motion is omitted. On 37 semiconductors without O or Cu, at measured cells, its mean error was 0.16 eV, and plain HSE06's 0.22. Many oxides' gaps are 0.5 to 1 eV too wide. The DFT code gives the permittivity, the screening and the levels. Our own scripts fit the range, and find the band edges, taking levels between the k-mesh's points from a like hybrid of shorter range."}, "structure": {"cell": {"a": 3.661, "c": 5.965}, "sites": [["Sn", "1a", 0, 0, 0], ["S", "2d", "1/3", "2/3", 0.2455]], "relaxed_in": "r²SCAN+rVV10", "starting_structure": "a measured one from the Crystallography Open Database"}, "values": {"band_gap_by_DD-RSH-CAM_in_eV": 2.69, "excess_of_the_least_direct_gap_over_the_band_gap_by_DD-RSH-CAM_in_eV": 0.44, "electronic_permittivity_by_r²SCAN": 6.72, "inverse_range_of_the_screening_in_Å⁻¹": 1.27}, "notes_on_the_results": {"notes": ["The DFT code calculated the crystal as relaxed in r²SCAN+rVV10, with no atom moved, and made its orbitals self-consistent in the dielectric-dependent hybrid DD-RSH-CAM. Here its share of exact exchange falls from 100% at short range to 14.9% at long range, and the rest is PBE's. The share is half way down when two electrons are 0.38 Å apart.", "The share at long range is the inverse of the electronic permittivity, which by perturbation theory in r²SCAN is 6.72, the mean of the principal values 5.18, 7.49 and 7.49.", "The inverse range, μ = 1.27 Å⁻¹, is fitted to the screening, as calculated at 286 wavevectors in the random-phase approximation on r²SCAN's bands.", "Band gap in DD-RSH-CAM, with spin–orbit coupling: 2.69 eV, indirect, from a point near k = (0.09, 0.09, 0) to a point near k = (0, 0.47, 0.31). The least direct gap is 3.13 eV, at a point near k = (0, 0.46, 0.24). Without the coupling the band gap is the same. Here k is in the reciprocal axes of the conventional cell."]}, "run_times": {"this_calculation": ["r²SCAN DFPT permittivity and Born charges with their ground state (3 atoms, 243 k-points, 400-point k-mesh for the field's response in a reduced basis): 28 s on 4 vCPUs (AMD EPYC 9R45).", "RPA@r²SCAN dielectric matrix at one q-point with its ground state (3 atoms, 9 k-points, 621 empty bands, 150 eV screening cutoff): 12 s on 4 vCPUs (Intel Xeon).", "DD-RSH-CAM single point (3 atoms, 196 k-points): 8 s on 16 vCPUs (Intel Xeon).", "DD-RSH-CAM's screened stand-in single point with band energies (3 atoms, 196 k-points, bands at 6 k-points): 20 s on 16 vCPUs (AMD EPYC).", "r²SCAN+SOC single point with band energies (3 atoms, 108 k-points, with a search for the band edges over many further k-points): 69 s on 4 vCPUs (Intel Xeon).", "DD-RSH-CAM+SOC single point (3 atoms, 196 k-points): 41 s on 16 vCPUs (Intel Xeon).", "DD-RSH-CAM's screened stand-in+SOC single point with band energies (3 atoms, 196 k-points, bands at 4 k-points): 79 s on 16 vCPUs (Intel Xeon).", "Together these used 47 vCPU-minutes."]}}